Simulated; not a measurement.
{"series": "Permittivity and gap: Ruddlesden–Popper Ca₄Ti₃O₁₀, as a (001) film under biaxial strain", "what_changes": "the strain", "about": "These values are gathered from the members' own records, and the series may have further members that aren't given here. A pair of members is compared in the methods that have both. The methods disagree on it if two put it in opposite orders, each by more than any stated margin, and it's otherwise too close to tell if one is within that margin. Signs are counted likewise. A percentage is null where the mean size is within the margin. Agreement between methods doesn't show that they're right.", "quantities": [{"quantity": "1000 over the static permittivity normal to the film", "methods_and_checks": ["DFT in VASP at 0 K, in small ordered cells, from structures that the learned potential PET-MAD proposed. Each functional has its own relaxations. A ferroelectric cell's permittivity is that of one frozen domain. So a dopant or strain that makes it more polar can lower it here, and yet raise it at room temperature, by bringing the Curie point nearer. No such permittivity has a check against measurements. Of the checks against measurements that bear on such cells, r²SCAN+rVV10 passed 2 and missed 3, as the members' records say."], "members": [{"member": "−2%", "note": "Its own record lists a doubt.", "r²SCAN+rVV10": 24.5, "PBEsol": 23.0, "LDA": 26.3}, {"member": "0%", "note": "Its own record lists a doubt.", "r²SCAN+rVV10": 29.4, "PBEsol": 28.4, "LDA": 31.6}, {"member": "+2%", "note": "By formal charges, its ions' shifts give a polarisation in µC/cm² of 11.2 in r²SCAN+rVV10, 13.3 in PBEsol and 13.9 in the LDA. Its own record lists a doubt.", "r²SCAN+rVV10": 34.1, "PBEsol": 32.4, "LDA": 34.9}], "agreement": {"margin": 0.5, "all methods": {"on_each_member's_sign": {"agree": 3, "disagree": 0}, "on_each_pair's_order": {"agree": 3, "disagree": 0}}, "PBEsol against r²SCAN+rVV10": {"on_each_member's_sign": {"agree": 3, "disagree": 0}, "on_each_pair's_order": {"agree": 3, "disagree": 0}, "mean_difference": -1.4, "mean_absolute_difference_as_percent_of_the_mean_size": 4.8, "mean_absolute_difference_in_changes_between_members_as_percent_of_their_mean_size": 7.3}, "LDA against r²SCAN+rVV10": {"on_each_member's_sign": {"agree": 3, "disagree": 0}, "on_each_pair's_order": {"agree": 3, "disagree": 0}, "mean_difference": 1.6, "mean_absolute_difference_as_percent_of_the_mean_size": 5.5, "mean_absolute_difference_in_changes_between_members_as_percent_of_their_mean_size": 14.6}}}, {"quantity": "1000 over the mean static permittivity", "methods_and_checks": ["DFT in VASP at 0 K, in small ordered cells, from structures that the learned potential PET-MAD proposed. Each functional has its own relaxations. A ferroelectric cell's permittivity is that of one frozen domain. So a dopant or strain that makes it more polar can lower it here, and yet raise it at room temperature, by bringing the Curie point nearer. No such permittivity has a check against measurements. Of the checks against measurements that bear on such cells, r²SCAN+rVV10 passed 2 and missed 3, as the members' records say."], "members": [{"member": "−2%", "note": "Its own record lists a doubt.", "r²SCAN+rVV10": 14.4, "PBEsol": 12.9, "LDA": 16.5}, {"member": "0%", "note": "Its own record lists a doubt.", "r²SCAN+rVV10": 7.8, "PBEsol": 5.5, "LDA": 11.7}, {"member": "+2%", "note": "By formal charges, its ions' shifts give a polarisation in µC/cm² of 11.2 in r²SCAN+rVV10, 13.3 in PBEsol and 13.9 in the LDA. Its own record lists a doubt.", "r²SCAN+rVV10": 15.7, "PBEsol": 16.3, "LDA": 14.0}], "agreement": {"margin": 0.4, "all methods": {"on_each_member's_sign": {"agree": 3, "disagree": 0}, "on_each_pair's_order": {"agree": 2, "disagree": 1}}, "PBEsol against r²SCAN+rVV10": {"on_each_member's_sign": {"agree": 3, "disagree": 0}, "on_each_pair's_order": {"agree": 3, "disagree": 0}, "mean_difference": -1.07, "mean_absolute_difference_as_percent_of_the_mean_size": 11.6, "mean_absolute_difference_in_changes_between_members_as_percent_of_their_mean_size": 36.7}, "LDA against r²SCAN+rVV10": {"on_each_member's_sign": {"agree": 3, "disagree": 0}, "on_each_pair's_order": {"agree": 2, "disagree": 1}, "mean_difference": 1.43, "mean_absolute_difference_as_percent_of_the_mean_size": 20.3, "mean_absolute_difference_in_changes_between_members_as_percent_of_their_mean_size": 70.9}}}, {"quantity": "the permittivity between fields of ±1 MV/cm normal to the film", "methods_and_checks": ["DFT in VASP at 0 K, in small ordered cells, from structures that the learned potential PET-MAD proposed. Each functional has its own relaxations. Of the checks against measurements that bear on such cells, r²SCAN+rVV10 passed none and missed 1, as the members' records say."], "members": [{"member": "−2%", "note": "Its own record lists a doubt.", "r²SCAN+rVV10": 40.7, "PBEsol": 43.1, "LDA": 38.0}, {"member": "0%", "note": "Its own record lists a doubt.", "r²SCAN+rVV10": 34.0, "PBEsol": 35.2, "LDA": 31.6}, {"member": "+2%", "note": "Its own record lists a doubt.", "r²SCAN+rVV10": 29.3, "PBEsol": 30.9, "LDA": 28.7}], "agreement": {"margin": 1.1, "all methods": {"on_each_member's_sign": {"agree": 3, "disagree": 0}, "on_each_pair's_order": {"agree": 3, "disagree": 0}}, "PBEsol against r²SCAN+rVV10": {"on_each_member's_sign": {"agree": 3, "disagree": 0}, "on_each_pair's_order": {"agree": 3, "disagree": 0}, "mean_difference": 1.73, "mean_absolute_difference_as_percent_of_the_mean_size": 5.0, "mean_absolute_difference_in_changes_between_members_as_percent_of_their_mean_size": 10.5}, "LDA against r²SCAN+rVV10": {"on_each_member's_sign": {"agree": 3, "disagree": 0}, "on_each_pair's_order": {"agree": 3, "disagree": 0}, "mean_difference": -1.9, "mean_absolute_difference_as_percent_of_the_mean_size": 5.5, "mean_absolute_difference_in_changes_between_members_as_percent_of_their_mean_size": 18.4}}}, {"quantity": "the gap, in eV", "methods_and_checks": ["DFT in VASP at 0 K, in small ordered cells, from structures that the learned potential PET-MAD proposed. Each functional has its own relaxations, but for the hybrids and any G₀W₀, which are on the r²SCAN+rVV10 structures. Of the checks against measurements that bear on such cells, HSE06 passed 1 and missed none, as the members' records say."], "members": [{"member": "−2%", "note": "Its own record lists a doubt.", "r²SCAN+rVV10": 2.89, "PBEsol": 2.46, "LDA": 2.45, "HSE06": 4.05, "dielectric-dependent hybrid": 4.09}, {"member": "0%", "note": "Its own record lists a doubt.", "r²SCAN+rVV10": 2.84, "PBEsol": 2.46, "LDA": 2.43, "HSE06": 4.0, "dielectric-dependent hybrid": 4.05}, {"member": "+2%", "note": "Its own record lists a doubt.", "r²SCAN+rVV10": 2.9, "PBEsol": 2.59, "LDA": 2.5, "HSE06": 4.1, "dielectric-dependent hybrid": 4.22}], "agreement": {"margin": 0.02, "all methods": {"on_each_member's_sign": {"agree": 3, "disagree": 0}, "on_each_pair's_order": {"agree": 1, "disagree": 0, "too_close_to_tell": 2}}, "PBEsol against r²SCAN+rVV10": {"on_each_member's_sign": {"agree": 3, "disagree": 0}, "on_each_pair's_order": {"agree": 1, "disagree": 0, "too_close_to_tell": 2}, "mean_difference": -0.373, "mean_absolute_difference_as_percent_of_the_mean_size": 13.0, "mean_absolute_difference_in_changes_between_members_as_percent_of_their_mean_size": 200.0}, "LDA against r²SCAN+rVV10": {"on_each_member's_sign": {"agree": 3, "disagree": 0}, "on_each_pair's_order": {"agree": 1, "disagree": 0, "too_close_to_tell": 2}, "mean_difference": -0.417, "mean_absolute_difference_as_percent_of_the_mean_size": 14.5, "mean_absolute_difference_in_changes_between_members_as_percent_of_their_mean_size": 66.7}, "HSE06 against r²SCAN+rVV10": {"on_each_member's_sign": {"agree": 3, "disagree": 0}, "on_each_pair's_order": {"agree": 2, "disagree": 0, "too_close_to_tell": 1}, "mean_difference": 1.17, "mean_absolute_difference_as_percent_of_the_mean_size": 40.8, "mean_absolute_difference_in_changes_between_members_as_percent_of_their_mean_size": 66.7}, "dielectric-dependent hybrid against r²SCAN+rVV10": {"on_each_member's_sign": {"agree": 3, "disagree": 0}, "on_each_pair's_order": {"agree": 2, "disagree": 0, "too_close_to_tell": 1}, "mean_difference": 1.24, "mean_absolute_difference_as_percent_of_the_mean_size": 43.2, "mean_absolute_difference_in_changes_between_members_as_percent_of_their_mean_size": 200.0}}}]}